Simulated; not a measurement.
{"step": "CCHCO* → CHC* + CO*", "face": "Rh(211)", "about": "Part of a network of reactions for the thermal atomic layer deposition of Rh on itself. The slab was cut from the crystal at rev-vdW-DF2's lattice (a = 3.811 Å), and is 8.4 Å thick, with its lowest 50% of atoms held. It has (111) terraces three atoms wide, between (100) steps. In rev-vdW-DF2's tests of this slab with Cl, CO and an adatom, a finer k-mesh than the energies' moved an energy of adsorption by up to 0.02 eV (1.3%), a wider cell (where the site was the same) by 0.006 eV (0.4%), and more held layers by 0.03 eV (1.7%), where the percentages are of those energies' mean size. The clean slab has no moment in rev-vdW-DF2, but r²SCAN+rVV10 has a magnetic state that is 2 meV an atom lower, which isn't used.", "method": "Plane-wave PAW DFT in our DFT code. rev-vdW-DF2 made the structures and vibrations, from starts that learned potentials proposed, and r²SCAN+rVV10, optB88-vdW and RPBE are single points on those structures. optB88-vdW is close kin to rev-vdW-DF2, so their agreement shows little, and RPBE has no dispersion, so it binds large fragments too weakly. A star marks what is adsorbed. Each fragment is alone in its cell on a clean face, where a film that grows is crowded and rough. Energies are electronic, with no zero-point energy unless they say so. The slab is Rh72, with its lowest 36 atoms held, in a cell of 1.07 nm² by 25 Å, with a dipole correction. Its k-mesh is 2×2 shifted for structures and 3×3 for energies, which are extrapolated from a Gaussian smearing of 0.2 eV. Each energy had a search for lower electronic states. rev-vdW-DF2's also tested for a magnet, and the other methods have spin only where it found one. Wavenumbers are with the slab held still, so by the reduced mass the stretch of a bond to one of its atoms is too low, by up to about half where that atom is much the lighter. Reactants and products are each at their lowest found, and apart, from runs that aren't among those timed here. Atoms count as bonded within 1.22 times the sum of their covalent radii plus 0.1 Å, and hollows of different stacking aren't told apart.", "search": "The learned potential PET-MAD began 18 scans and 40 guesses with the bonds half made, and refined the lowest, which it also tried at 24 other places. Another learned potential climbed from 32 copies of the lowest tops. DFT tried 4 of the lowest paths, and a lower one may exist. Moves between sites and conformers are taken to be faster than the step. One calculator jumped between all these structures, which is the likely cause of any warning on its trajectory's energy.", "known_errors": ["Against 15 barriers of small molecules on Ru, Rh, Ir and NiAl, derived from measurements (three are those of functionals that match molecular beams, one of them RPBE), the mean absolute error was 0.41 eV (46% of the mean size) in rev-vdW-DF2, 0.50 (55%) in r²SCAN+rVV10, 0.35 (39%) in optB88-vdW and 0.16 (18%) in RPBE. On average rev-vdW-DF2 put the 7 from the gas 0.56 eV (77%) too low, the 5 splittings on the surface 0.29 eV (31%) too low and the 3 recombinations 0.28 eV (22%) too high. In rev-vdW-DF2, 29 differences between them of over 0.2 eV (0.87 on average) were 58% off, and 86% had the right sign. So rev-vdW-DF2 missed our pass mark (0.2 eV and 25%, with differences under 50% off and 85% right in sign). RPBE met it. Trends between faces are barely tested. No measured case had a halogen, a precursor or a large ligand, or was on Mo or a silicide.", "A random 162 steps were searched again on PET-MAD alone, about three times as hard and from another seed. In rev-vdW-DF2 its top was over 0.1 eV lower (about 14% of a typical barrier) in 24, and that much higher in 11. Only 10 of the lower ones were converged saddles that lead to the products, and those were at most 0.5 eV lower.", "As a test of the program alone, VASP made r²SCAN+rVV10 single points on the same structures for 1099 steps of smaller fragments without spin. Its barriers differed from our DFT code's by a mean 0.004 eV (0.6% of their mean size), and by at most 0.03."], "outcome": "The top is a saddle that was converged on DFT's forces, with a negative curvature along its mode. DFT relaxations from its two sides gave the structures before and after it. Those could stop at 0.05 eV/Å, so either may be a shelf and no true minimum.", "top_above_the_reactants_eV": {"rev-vdW-DF2": 0.41, "r²SCAN+rVV10": 0.41, "optB88-vdW": 0.42, "RPBE": 0.37, "range": "0.05 eV, 12% of their mean size (0.01 eV without RPBE)"}, "reaction_energy_eV": {"rev-vdW-DF2": -1.07, "r²SCAN+rVV10": -1.18, "optB88-vdW": -1.06, "RPBE": -1.09, "range": "0.12 eV, 11% of their mean size (0.12 eV without RPBE)", "signs": "agree"}, "rates": {"about": "By transition-state theory, at kT/h over the highest in free energy of the top and the two sides, with no tunnelling, diffusion or count of equivalent paths. Where two fragments meet, a constant is per site, and is to be multiplied by both coverages. The adsorbate's atoms vibrate harmonically on a rigid slab, with imaginary modes and those under 50 cm⁻¹ raised to that, which understates the entropy of what is loosely bound.", "°C": [200, 300, 400], "forward": {"rev-vdW-DF2_zero_point_change_to_the_top_eV": -0.06, "rev-vdW-DF2_prefactor_over_the_top_at_300_°C_per_s": "1.2e+13", "log10_rate_constant_per_s": {"rev-vdW-DF2": [9.3, 10.0, 10.5], "r²SCAN+rVV10": [9.3, 10.0, 10.5], "optB88-vdW": [9.2, 9.9, 10.4], "RPBE": [9.7, 10.4, 10.8], "range": [0.5, 0.5, 0.4], "range_without_RPBE": [0.1, 0.1, 0.1]}}, "backward": {"rev-vdW-DF2_zero_point_change_to_the_top_eV": 0.0, "rev-vdW-DF2_prefactor_over_the_top_at_300_°C_per_s": "5.0e+12", "log10_rate_constant_per_s": {"rev-vdW-DF2": [-3.1, -0.3, 1.6], "r²SCAN+rVV10": [-4.2, -1.3, 0.8], "optB88-vdW": [-3.1, -0.4, 1.6], "RPBE": [-2.9, -0.2, 1.7], "range": [1.3, 1.1, 0.9], "range_without_RPBE": [1.1, 1.0, 0.8]}}}, "in_rev-vdW-DF2": {"apart": {"CCHCO*": "C to 3 Rh; C to 1 Rh; C to 2 Rh", "CHC*": "C to 3 Rh; C to 2 Rh", "CO*": "C to 2 Rh"}, "along_the_path": {"before": {"eV_against_the_top_on_the_structures_mesh": -0.43, "parting_C2–C4_Å": 1.47, "bonded": "C to 3 Rh; C to 1 Rh; C to 2 Rh"}, "top": {"eV_against_the_top_on_the_structures_mesh": 0.0, "parting_C2–C4_Å": 1.75, "bonded": "C to 3 Rh; C to 2 Rh; C to 1 Rh"}, "after": {"eV_against_the_top_on_the_structures_mesh": -1.45, "parting_C2–C4_Å": 3.06, "bonded": "C to 3 Rh; C to 2 Rh (×2)"}}, "at_the_top": {"bonds_to_the_slab_Å": {"C1–Rh(s)": [2.0, 2.01, 2.02], "C2–Rh(s)": [2.17, 2.29], "C4–Rh(s)": [1.87]}, "own_bonds_Å": {"C1–C2": 1.44, "C2–H3": 1.1, "C2–C4": 1.75, "C4–O5": 1.18}, "bader_charge_e": -0.54, "bader_charges_e": {"C1": -0.31, "C2": -0.2, "H3": 0.11, "C4": 0.93, "O5": -1.07}, "work_function_eV": {"clean": 5.15, "with_it": 5.31}, "d_band_centre_of_the_bonded_atoms_when_clean_eV": -1.76, "largest_move_of_a_slab_atom_Å": 0.17, "wavenumbers_cm-1": "441i 47 137 313 352 385 401 474 517 539 776 1032 1120 1832 2962", "structure_Å": "C1 0.00 0.00 0.07; C2 -0.73 -0.74 1.07; H3 -1.07 -0.25 2.00; C4 0.17 -2.07 1.74; O5 0.76 -2.05 2.76; Rh(s) 0.90 -1.08 -1.35; Rh(s) -1.24 0.68 -1.37; Rh(s) 1.21 1.48 -0.56; Rh(s) -2.61 -1.07 0.06; Rh(s) -0.50 -2.82 0.16"}}, "run_times": ["a search for a fragment's poses with the learned potential PET-MAD (77 atoms): 589 s on 16 vCPUs (AMD EPYC).", "a search for a step's saddles with the learned potential PET-MAD (77 atoms): 1,511 s on 16 vCPUs (Intel Xeon).", "rev-vdW-DF2 search for a saddle and its ends in our DFT code, with the learned potential PET-MAD choosing the steps, 2 runs (77 atoms): 725 to 1,297 s each on 16 vCPUs (AMD EPYC, Intel Xeon).", "rev-vdW-DF2 relaxation of a slab in our DFT code (72 atoms): 34 s on 16 vCPUs (AMD EPYC).", "rev-vdW-DF2 single point on a slab in our DFT code, with a search for lower electronic states, 3 runs (72 to 77 atoms): 25 to 363 s each on 16 vCPUs (AMD EPYC).", "r²SCAN+rVV10 single point on a slab in our DFT code, with a search for lower electronic states, 2 runs (72 to 77 atoms): 122 to 269 s each on 16 vCPUs (AMD EPYC).", "optB88-vdW single point on a slab in our DFT code, with a search for lower electronic states, 2 runs (72 to 77 atoms): 38 to 73 s each on 16 vCPUs (AMD EPYC).", "RPBE single point on a slab in our DFT code, with a search for lower electronic states, 2 runs (72 to 77 atoms): 29 to 34 s each on 16 vCPUs (AMD EPYC).", "searches for saddles and their ends with a learned potential, and not DFT (77 atoms): 21 s on one shared H100.", "rev-vdW-DF2 force constants of an adsorbate by finite differences in our DFT code (77 atoms): 478 s on 16 vCPUs (AMD EPYC)."]}